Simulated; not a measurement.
{"formula": "Rb2ZrW3O12", "space_group": "R-3m", "property": "orbital make-up of the electronic states", "method": {"name": "r²SCAN, with Löwdin's projections of the states", "program": "our DFT code", "known_error": "In our tests on 61 crystals, our DFT code and VASP agreed within 0.05 eV on a centre and 1 point on a share nine times in ten, but another choice of orbitals often changes a share by 10 to 60% of itself, and typically moves a centre by 0.1 eV, or by 0.3 for an early metal's d and 0.7 for a metal's p."}, "notes": ["Our DFT code projects the states on free atoms' orbitals, made orthogonal by Löwdin's method, and our own script averages over energy, so counts and shares are approximate.", "A shell's centre is the mean energy of the middle 80% of its filled states, over all its element's atoms, and its marks are the means around their 10% and 90% points. Its count includes its share of the bonds, so a formally empty shell has one too.", "What a shell has below the lowest energy that is counted, as in the 2s bands of N, O and F, is left out, so its count can be short.", "Energies are from the valence-band top, and states are counted down to −12 eV, or −17 for Rb 4p. A shell may have gaps between its marks, so its centre is a mean and needn't be a level. Weight in a distant band can pull a mark far out, and the centre too.", "The shares of the highest filled and the lowest empty state are means over any states that are degenerate with them. Those within 0.3 eV can differ, since a flatter band nearby can outweigh that state.", "The rest of the states lies in shells that aren't named, such as most elements' outer s, or in no orbital, as between the atoms. Most metals' empty p shells aren't projected on, so their neighbours' counts and shares take in part of that weight.", "These states are calculated without spin–orbit coupling, which would split Rb 4p and W 5d.", "The remaining notes are on the crystal's structure and ground state.", "The gap in r²SCAN is typically 20 to 30% too narrow, by our tests.", "With spin–orbit coupling a gap in r²SCAN is usually too narrow, so it needn't be nearer the real one than the gap without."], "caution": "The crystal's structure or ground state is in some doubt; see the notes after the results.", "structure": {"cell": {"a": 7.311, "c": 18.292}, "sites": [["Rb", "6c", 0, 0, 0.3689], ["Zr", "3a", 0, 0, 0], ["W", "9d", 0.5, 0, 0.5], ["O", "18h", 0.1229, 0.8771, 0.1835], ["O", "18h", 0.1334, 0.8666, 0.9334]], "relaxed_in": "r²SCAN", "starting_structure": "a calculated one from the Alexandria database"}, "values": {"filled_shells": {"Rb 4p": {"electrons_per_atom": 6.0, "centre_eV": -9.08, "lower_mark_eV": -9.2, "upper_mark_eV": -9.0}, "Zr 4d": {"electrons_per_atom": 1.7, "centre_eV": -2.71, "lower_mark_eV": -4.8, "upper_mark_eV": -1.0}, "W 5d": {"electrons_per_atom": 3.0, "centre_eV": -4.12, "lower_mark_eV": -6.0, "upper_mark_eV": -2.0}, "O 2p": {"electrons_per_atom": 4.9, "centre_eV": -2.18, "lower_mark_eV": -4.9, "upper_mark_eV": -0.4}}, "shares_within_0.3_eV_of_the_valence_band_top_percent": {"O 2p": 97, "W 5d": 1, "Zr 4d": 1, "the rest": 2}, "shares_within_0.3_eV_of_the_conduction_band_bottom_percent": {"W 5d": 70, "O 2p": 26, "the rest": 4}, "shares_of_the_highest_filled_state_percent": {"O 2p": 98, "W 5d": 1, "the rest": 1}, "shares_of_the_lowest_empty_state_percent": {"W 5d": 73, "O 2p": 21, "Zr 4d": 2, "the rest": 4}}, "ground_state": {"method": "r²SCAN", "program": "our DFT code", "energy_above_hull_meV_per_atom": 20, "magnetic_order": "none"}, "notes_on_the_results": {"notes": ["The highest energy at which Rb 4p holds most of the states is −8.98 eV, and the next band begins 2.35 eV above that.", "The remaining notes are on the crystal's structure and ground state.", "Another structure of this formula, one built by analogy with a form of Rb₂MnW₃O₁₂, in space group C2, lies 19 meV per atom below the crystal."]}, "run_times": {"this_property": ["Our DFT code, r²SCAN single point with density of states (18 atoms, 5×5×5 k-mesh, 10×10×10 k-mesh for the density of states): 39 s on 16 vCPUs (Intel Xeon)."]}}